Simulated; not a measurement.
{"formula": "Hg2Cd", "space_group": "I4/mmm", "property": "surface energy and work function", "of": {"face": "(1 0 1)", "termination": "Hg, with Cd at 1.23 Å beneath it as cut"}, "method": {"name": "r²SCAN on a slab", "program": "dft", "known_error": "In our r²SCAN tests, work functions were 0.2 eV too low on average and up to 0.7 (37 faces of 16 crystals), and five elements' mean surface energies within 21% of measurement; compounds' are untested."}, "notes": ["The surface stress is rough: in our test on one face of a metal, it went from 0.8 to 1.9 N/m with the mesh and the thickness.", "The slab is bare and stoichiometric. A learned potential (PET-OMat) chose its cut and starting positions, from which r²SCAN relaxed it, with its middle held. A reconstruction may have been missed, and no other thickness was tried.", "The values leave out spin–orbit coupling."], "caution": "Some of these results are doubtful; see the notes after them.", "values": {"surface_energy_J_per_m2": 0.43, "work_function_eV": 4.18, "tensile_surface_stress_averaged_over_directions_N_per_m": 0.4, "outer_atoms_move_out_from_slab_middle_A": {"Hg": -0.06}}, "structure": {"cell": {"a": 4.082, "c": 8.589}, "sites": [["Hg", "4e", 0, 0, 0.3328], ["Cd", "2a", 0, 0, 0]], "relaxed_in": "r²SCAN", "starting_structure": "a calculated one from the Materials Project", "slab": {"atoms": 12, "thickness_A": 14.7, "surface_cell": {"a": 4.08, "b": 5.17, "gamma": 113.2}}}, "ground_state": {"method": "r²SCAN", "program": "dft", "energy_above_hull_meV_per_atom": 8, "magnetic_order": "none"}, "notes_on_the_results": {"notes": ["Relaxing moves Hg atoms by up to 1.0 Å, so the values are of a face that has rearranged, and may no longer end as it was cut.", "The cut breaks 20.6 Hg–Cd (3.22 Å) and 15.5 Hg–Hg (2.87 to 3.22 Å) bonds per nm², for the two new faces together.", "Another cut of this face gives 0.41 J/m², as the mean of its two sides.", "The remaining notes are on the crystal's structure and ground state.", "Learned potentials relaxed some other structures of this formula and put them higher, and DFT didn't calculate them, so one may still be lower."]}, "run_times": {"this_property": ["The learned potential PET-OMat, first guess at the structure, which DFT may not use (3 atoms): 11 s on 4 vCPUs (AMD EPYC).", "The learned potential PET-OMat, screening and relaxations of candidate slabs, 3 runs (at most 112 atoms): from 34 s (1 face) to 4.3 min (13 faces) on 16 vCPUs (AMD EPYC), summing to 5.9 min.", "r²SCAN relaxation in a fixed cell, 4 runs (cell with vacuum): from 16 s (12 atoms, 81 k-points, 4 steps) to 28 s (12 atoms, 81 k-points, 5 steps) on 16 vCPUs (AMD EPYC), summing to 86 s.", "r²SCAN single point, 3 runs (cell with vacuum): from 17 s (15 atoms, 121 k-points) to 23 s (12 atoms, 196 k-points) on 16 vCPUs (AMD EPYC), summing to 58 s.", "r²SCAN single point, 4 runs: from 28 s (3 atoms, 2,783 k-points) to 46 s (12 atoms, 196 k-points, cell with vacuum) on 4 vCPUs (AMD EPYC), summing to 2.3 min.", "Together these used 2.4 vCPU-hours.", "These runs were for 4 cuts of its faces together."]}}